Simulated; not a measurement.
{"formula": "MgV2O6", "space_group": "C2/m", "property": "Seebeck coefficient against doping and temperature", "of": {"carriers": "holes"}, "method": {"name": "Boltzmann equation at a constant relaxation time, on r²SCAN's bands with spin–orbit coupling", "program": "The DFT code and BoltzTraP2 26.3.1", "known_error": "In our only tests with gaps over 1 eV in r²SCAN, on three oxides and TiCoSb, whose gaps reach 2.2 eV, it fell short of all 14 measured coefficients, typically by a third."}, "notes": ["BoltzTraP2 interpolated the bands from 390 k-points that symmetry leaves distinct, and misses further points near the edges by about 1 meV.", "Each mass is that of one parabolic band with as many holes and the same conductivity or Seebeck coefficient.", "The values without an axis are for grains of all orientations side by side. In so low a symmetry the axes are the conductivity's principal ones, which are found anew at each doping and temperature.", "While one sign of carrier conducts, the coefficient depends on how the relaxation time changes with energy, and not on its length. The second set of values has scattering in proportion to the density of states, which in doped crystals missed measurements by more, nearly always falling short, and sometimes had the wrong sign.", "Doping only moves the Fermi level in the static crystal's bands, which is crude at 10²¹ per cm³. Phonon drag and polarons are left out, and whether the crystal can be so doped or so heated isn't calculated.", "The remaining notes are on the crystal's structure and ground state.", "A real form can lie above another if it is made at high pressure or temperature. DFT can also misrank two forms, as r²SCAN puts rutile above anatase, and hcp Co above bcc.", "In our tests on thirteen oxides of pentavalent V, the gap in r²SCAN was from 13% narrower than the measured one to 30% wider, and more often wider."], "caution": "Some of these results are doubtful; see the notes after them.", "values": {"net_doping_per_cm3": [1e+18, 1e+19, 1e+20, 1e+21], "seebeck_coefficient_microvolt_per_K": {"300 K": [723, 524, 327, 139], "600 K": [794, 596, 398, 203], "900 K": [836, 637, 439, 242]}, "seebeck_coefficient_with_scattering_by_density_of_states_microvolt_per_K": {"300 K": [689, 490, 294, 108], "600 K": [754, 555, 357, 161], "900 K": [793, 594, 396, 199]}, "seebeck_coefficient_by_axis_microvolt_per_K": {"best conducting": {"300 K": [716, 517, 320, 130], "600 K": [783, 584, 386, 191], "900 K": [822, 623, 425, 228]}, "second": {"300 K": [727, 529, 332, 144], "600 K": [800, 602, 403, 208], "900 K": [856, 657, 459, 263]}, "third": {"300 K": [734, 536, 338, 152], "600 K": [812, 614, 416, 221], "900 K": [839, 641, 442, 245]}}, "conductivity_over_relaxation_time_1e18_per_ohm_m_s": {"300 K": [0.013, 0.13, 1.3, 13], "600 K": [0.011, 0.11, 1.1, 11], "900 K": [0.009, 0.09, 0.9, 8.5]}, "conductivity_over_relaxation_time_by_axis_1e18_per_ohm_m_s": {"best conducting": {"300 K": [0.021, 0.21, 2.1, 20], "600 K": [0.017, 0.17, 1.6, 15], "900 K": [0.012, 0.12, 1.2, 12]}, "second": {"300 K": [0.01, 0.1, 1.0, 9.9], "600 K": [0.0089, 0.089, 0.89, 8.5], "900 K": [0.0074, 0.074, 0.74, 7.2]}, "third": {"300 K": [0.009, 0.09, 0.9, 9.2], "600 K": [0.0086, 0.086, 0.86, 8.4], "900 K": [0.0072, 0.072, 0.72, 6.9]}}, "fermi_level_below_the_valence_band_top_eV": {"300 K": [-0.16, -0.1, -0.04, 0.04], "600 K": [-0.37, -0.25, -0.13, 0.0], "900 K": [-0.6, -0.42, -0.24, -0.06]}, "conductivity_mass_in_electron_masses": {"300 K": [2.1, 2.1, 2.1, 2.2], "600 K": [2.5, 2.5, 2.5, 2.6], "900 K": [3.1, 3.1, 3.1, 3.3]}, "seebeck_mass_in_electron_masses": {"300 K": [5.9, 5.9, 5.9, 5.5], "600 K": [5.1, 5.1, 5.1, 4.9], "900 K": [4.7, 4.7, 4.7, 4.6]}, "highest_power_factor_over_relaxation_time_1e10_W_per_m_K2_s": {"300 K": 25, "600 K": 44, "900 K": 50}, "doping_at_that_power_factor_per_cm3": {"300 K": 8e+20, "600 K": 1e+21, "900 K": 1e+21}, "seebeck_coefficient_at_that_power_factor_microvolt_per_K": {"300 K": 159, "600 K": 203, "900 K": 242}, "gap_of_these_bands_eV": 3.0}, "structure": {"cell": {"a": 9.327, "b": 3.439, "c": 6.785, "beta": 111.56}, "sites": [["Mg", "2a", 0, 0, 0], ["V", "4i", 0.1953, 0, 0.6597], ["O", "4i", 0.0418, 0, 0.7268], ["O", "4i", 0.3084, 0, 0.4363], ["O", "4i", 0.3489, 0, 0.8853]], "relaxed_in": "r²SCAN", "starting_structure": "a calculated one from the Open Quantum Materials Database"}, "ground_state": {"method": "r²SCAN", "program": "dft", "energy_above_hull_meV_per_atom": 13, "magnetic_order": "none"}, "notes_on_the_results": {"notes": ["The bands have a gap of 3.00 eV, against a gap of 3.00 eV without spin–orbit coupling.", "Within 0.3 eV of their top, the valence bands have maxima at the zone-boundary point k = (0.5, 0.5, −0.5) (2 valleys), at a point near k = (0, 0.32, 0.5) (2 valleys, 0.20 eV lower) and at a point near k = (1, 0.25, 0) (2 valleys, 0.23 eV lower). Here k is in the reciprocal axes of the conventional cell. Valleys with a barrier of under 15 meV between them count as one.", "The highest power factor is sought among the dopings of 10¹⁷ to 10²¹ per cm³ that give the coefficient the carriers' own sign, and leave the Fermi level within 0.5 eV of the gap. At 600 and 900 K it is still rising at one of those limits.", "The remaining notes are on the crystal's structure and ground state.", "The crystal's relaxation began in space group P-1 with 9 atoms in the primitive cell, and ended within 0.03 Å of the higher symmetry of space group C2/m.", "The crystal lies 13 meV per atom above another structure of this formula, one built by analogy with a form of NiV₂O₆, in space group C2/c."]}, "run_times": {"this_property": ["r²SCAN+SOC single point with band energies, 2 runs (9 atoms, 108 k-points): 25 s (bands at 128 k-points) and 28 s (bands at 298 k-points) on 16 vCPUs (Intel Xeon).", "BoltzTraP2, band interpolation and Boltzmann transport (9 atoms, 12 bands, 390 irreducible k-points): 24 s on 4 vCPUs (AMD EPYC).", "BoltzTraP2, band interpolation and search for valleys (9 atoms, 12 bands, 390 irreducible k-points): 11 s on 4 vCPUs (AMD EPYC).", "Together these used 16 vCPU-minutes."]}}